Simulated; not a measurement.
{"formula": "SrPdSn2", "space_group": "R-3m", "property": "orbital make-up of the electronic states", "method": {"name": "r²SCAN, with Löwdin's projections of the states", "program": "our DFT code", "known_error": "In our tests on 61 crystals, our DFT code and VASP agreed within 0.05 eV on a centre and 1 point on a share nine times in ten, but another choice of orbitals often changes a share by 10 to 60% of itself, and typically moves a centre by 0.1 eV, or by 0.3 for an early metal's d and 0.7 for a metal's p."}, "notes": ["Our DFT code projects the states on free atoms' orbitals, made orthogonal by Löwdin's method, and our own script averages over energy, so counts and shares are approximate.", "A shell's centre is the mean energy of the middle 80% of its filled states, over all its element's atoms, and its marks are the means around their 10% and 90% points. Its count includes its share of the bonds, so a formally empty shell has one too.", "Energies are from the Fermi level, and states are counted down to −12 eV, or −17 for Sn 5s and Sn 5p. A shell may have gaps between its marks, so its centre is a mean and needn't be a level. Weight in a distant band can pull a mark far out, and the centre too.", "Densities of states are of both spins, and are converged to about 5%, except beside narrow peaks and in dips. Those at the Fermi level are averaged over about 0.1 eV, so beside a steep edge they take in its tail.", "The rest of the states lies in shells that aren't named, such as most elements' outer s, or in no orbital, as between the atoms. Most metals' empty p shells aren't projected on, so their neighbours' counts and shares take in part of that weight.", "The empty d shell of Sr is projected on for the shares, and not for the counts.", "The d shell of Sr is wide enough to take in part of the neighbours' states, so its weight at the Fermi level can be too high.", "These states are calculated without spin–orbit coupling, which would split Sn 5p."], "values": {"filled_shells": {"Pd 4d": {"electrons_per_atom": 9.4, "centre_eV": -3.3, "lower_mark_eV": -4.7, "upper_mark_eV": -1.9}, "Sn 5s": {"electrons_per_atom": 1.5, "centre_eV": -7.37, "lower_mark_eV": -9.6, "upper_mark_eV": -2.6}, "Sn 5p": {"electrons_per_atom": 3.0, "centre_eV": -2.6, "lower_mark_eV": -5.9, "upper_mark_eV": -0.7}}, "states_at_the_fermi_level_per_eV_per_atom": 0.3, "mean_states_per_eV_per_atom_in_ranges_from_the_fermi_level": {"−1.5 to 0 eV": 0.53, "−0.3 to 0 eV": 0.32, "0 to 0.3 eV": 0.29, "0 to 1.5 eV": 0.3}, "shares_at_the_fermi_level_percent": {"Sn 5p": 51, "Sr 4d": 30, "Pd 4d": 10, "Sn 5s": 3, "the rest": 6}, "states_at_the_fermi_level_per_eV_per_atom_of_its_element": {"Sr 4d": 0.36, "Pd 4d": 0.12, "Sn 5s": 0.018, "Sn 5p": 0.3}}, "structure": {"cell": {"a": 4.524, "c": 18.022}, "sites": [["Sr", "3a", 0, 0, 0], ["Pd", "3b", 0, 0, 0.5], ["Sn", "6c", 0, 0, 0.2152]], "relaxed_in": "r²SCAN", "starting_structure": "a calculated one from the Alexandria database"}, "ground_state": {"method": "r²SCAN", "program": "our DFT code", "energy_above_hull_meV_per_atom": 22, "magnetic_order": "none"}, "notes_on_the_results": {"notes": ["Within 1.5 eV of the Fermi level the density of states, per eV and atom and averaged over about 0.1 eV, is highest (1.12) at −1.10 eV. It stays above half of that from −1.63 to −0.93 eV, which reaches beyond those 1.5 eV. Within 1.5 eV of the Fermi level it is lowest (0.25) at +0.80 eV.", "The remaining notes are on the crystal's structure and ground state.", "The crystal lies 22 meV per atom above another structure of this formula, one built by analogy with a form of SrNiSn₂, in space group Cmcm."]}, "run_times": {"this_property": ["Our DFT code, r²SCAN single point with density of states, 2 runs (4 atoms, 9×9×9 k-mesh, 17×17×17 k-mesh for the density of states): 9 s each on 16 vCPUs (AMD EPYC).", "Of these, the runs added for the analysis of the shells (methods run: r²SCAN) used 2.4 vCPU-minutes.", "Of these, the runs added for the analysis of the Fermi level (methods run: r²SCAN) used 2.4 vCPU-minutes.", "A calculation may also rest on runs that weren't added for it."]}}